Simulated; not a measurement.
{"formula": "W2MoSe6", "space_group": "P-6m2", "property": "large polarons", "method": {"name": "r²SCAN+rVV10, by Fröhlich's model and Feynman's solution of it, from the band masses, the Born charges and the vibrations at Γ, with the response to a field in r²SCAN", "program": "dft", "known_error": "In our tests on six simple semiconductors and halides, the electrons' coupling lay within 20% of the value that follows from measurements in five (listed by Devreese, arXiv:cond-mat/0004497) and was half of it in CuCl (whose measured phonon we took from memory), and holes, edges of d or f bands and compounds of Pb, Bi or Po weren't tested."}, "notes": ["Spin–orbit coupling is left out. Where an edge is made of the levels of W or Se, other than s levels, it can change that carrier's mass severalfold, and the other values change with the mass.", "Masses are in electron masses, at the polar phonons' energy from each band edge, and α is the Fröhlich coupling. The model leaves out short-range forces, which can trap a carrier whatever its α.", "Here k is in the reciprocal vectors of the cell that is given.", "The remaining notes are on the crystal's structure and ground state.", "The gap in r²SCAN+rVV10 is typically 20 to 30% too narrow, by our tests."], "caution": "Some of these results are doubtful; see the notes after them.", "values": {"electron_frohlich_coupling": null, "electron_polaron_binding_meV": null, "electron_polaron_mass_m_e": null, "hole_frohlich_coupling": 0.024, "hole_polaron_binding_meV": 0.83, "hole_polaron_mass_m_e": 0.94, "mean_longitudinal_polar_phonon_meV": 34}, "structure": {"cell": {"a": 3.301, "c": 20.302}, "sites": [["W", "2g", 0, 0, 0.3232], ["Mo", "1c", "1/3", "2/3", 0], ["Se", "2g", 0, 0, 0.0817], ["Se", "2h", "1/3", "2/3", 0.2412], ["Se", "2h", "1/3", "2/3", 0.4052]], "relaxed_in": "r²SCAN+rVV10", "starting_structure": "a calculated one from the Alexandria database"}, "ground_state": {"method": "r²SCAN+rVV10", "program": "dft", "energy_above_hull_meV_per_atom": 11, "magnetic_order": "none"}, "notes_on_the_results": {"notes": ["ε∞ is 11.50 and ε₀ is 11.7, and 1/ε∞ − 1/ε₀, as a mean over directions, is 0.00126. The longitudinal polar modes that screen most lie between 31 and 38 meV.", "Electrons, at a point near k = (0.18, 0.18, 0): the conductivity mass is 0.62, and α uses ⟨√m⟩² = 0.63. Summed over the polar modes, α is 0.02, and with a mean phonon of 34 meV the length √(ħ/2mω) is 13.4 Å. The polaron is bound by 0.68 meV, and its mass is 0.62. None of these numbers for the electrons counts as a value, since in r²SCAN+rVV10 another valley at K, or a flat stretch of the band, lies within 0.05 eV of their edge, and the model leaves that out.", "Holes, at A: the conductivity mass is 0.93, and α uses ⟨√m⟩² = 0.93. Summed over the polar modes, α is 0.02, and with a mean phonon of 34 meV the length √(ħ/2mω) is 10.9 Å. The polaron is bound by 0.83 meV, and its mass is 0.94.", "The lowest vibration at Γ, at 4 cm⁻¹, is too near zero to tell whether the crystal would distort.", "In this method a strain lowers the structure's energy, so it is mechanically unstable, and these values are for it undistorted.", "With so narrow a calculated gap, ε∞ and a light band's mass can be far off, and the polarons' values with them.", "The remaining notes are on the crystal's structure and ground state.", "The crystal lies 11 meV per atom above another structure of this formula, one from our own calculations in space group Cmcm."]}, "run_times": {"this_property": ["r²SCAN+rVV10 finite-difference Γ-point phonons with their ground state (9 atoms, 200 k-points): 59 s on 16 vCPUs (AMD EPYC).", "r²SCAN DFPT permittivity and Born charges with their ground state (9 atoms, 200 k-points, further k-points of its own for the field's response): 32 s on 16 vCPUs (AMD EPYC).", "r²SCAN+rVV10 single point with band energies (9 atoms, 98 k-points, bands at 99 k-points): 10 s on 16 vCPUs (AMD EPYC).", "r²SCAN+rVV10 single point with band energies, 4 runs (9 atoms, 98 k-points): from 9 s (bands at 5 k-points) to 21 s (bands at 42 k-points) on 4 vCPUs (AMD EPYC), summing to 56 s.", "Together these used 31 vCPU-minutes."]}}